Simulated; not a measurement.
{"formula": "PrTl", "space_group": "Pm-3m", "property": "orbital make-up of the electronic states", "method": {"name": "r²SCAN, with Löwdin's projections of the states", "program": "our DFT code", "known_error": "In our tests on 61 crystals, our DFT code and VASP agreed within 0.05 eV on a centre and 1 point on a share nine times in ten, but another choice of orbitals often changes a share by 10 to 60% of itself, and typically moves a centre by 0.1 eV, or by 0.3 for an early metal's d and 0.7 for a metal's p."}, "notes": ["Our DFT code projects the states on free atoms' orbitals, made orthogonal by Löwdin's method, and our own script averages over energy, so counts and shares are approximate.", "A shell's centre is the mean energy of the middle 80% of its filled states, over all its element's atoms, and its marks are the means around their 10% and 90% points. Its count includes its share of the bonds, so a formally empty shell has one too.", "Energies are from the Fermi level, and states are counted down to −17 eV. A shell may have gaps between its marks, so its centre is a mean and needn't be a level. Weight in a distant band can pull a mark far out, and the centre too.", "Densities of states are of both spins, and are converged to about 5%, except beside narrow peaks and in dips. Those at the Fermi level are averaged over about 0.1 eV, so beside a steep edge they take in its tail.", "The rest of the states lies in shells that aren't named, such as most elements' outer s, or in no orbital, as between the atoms. Most metals' empty p shells aren't projected on, so their neighbours' counts and shares take in part of that weight.", "The d shell of Pr is wide enough to take in part of the neighbours' states, so its weight in the filled states and at the Fermi level can be too high.", "These states are calculated without spin–orbit coupling, which would split Tl 6p.", "The remaining notes are on the crystal's structure and ground state.", "Pr is calculated as trivalent, with its 4f electrons held in the core, so their moment and levels are left out. Its PAW file is pslibrary's, regenerated with an added f projector that was set by agreement with VASP.", "The ground state's values with spin–orbit coupling are our DFT code's without it, plus the changes that VASP finds in r²SCAN, since our DFT code can't add it with our PAW files that hold 4f electrons in the core."], "values": {"filled_shells": {"Pr 5d": {"electrons_per_atom": 2.2, "centre_eV": -1.67, "lower_mark_eV": -6.6, "upper_mark_eV": -0.2}, "Tl 6s": {"electrons_per_atom": 1.4, "centre_eV": -6.7, "lower_mark_eV": -7.6, "upper_mark_eV": -4.9}, "Tl 6p": {"electrons_per_atom": 2.0, "centre_eV": -1.52, "lower_mark_eV": -4.1, "upper_mark_eV": -0.4}}, "states_at_the_fermi_level_per_eV_per_atom": 0.61, "mean_states_per_eV_per_atom_in_ranges_from_the_fermi_level": {"−1.5 to 0 eV": 0.74, "−0.3 to 0 eV": 0.97, "0 to 0.3 eV": 0.28, "0 to 1.5 eV": 0.96}, "shares_at_the_fermi_level_percent": {"Pr 5d": 77, "Tl 6p": 18, "Tl 6s": 2, "the rest": 2}, "states_at_the_fermi_level_per_eV_per_atom_of_its_element": {"Pr 5d": 0.95, "Tl 6s": 0.029, "Tl 6p": 0.22}}, "structure": {"cell": {"a": 3.917}, "sites": [["Pr", "1a", 0, 0, 0], ["Tl", "1b", 0.5, 0.5, 0.5]], "relaxed_in": "r²SCAN", "starting_structure": "a calculated one from the Materials Project"}, "ground_state": {"method": "r²SCAN", "program": "our DFT code", "energy_above_hull_meV_per_atom": 0, "magnetic_order_without_4f_moments": "none"}, "notes_on_the_results": {"notes": ["Within 1.5 eV of the Fermi level the density of states, per eV and atom and averaged over about 0.1 eV, is highest (1.94) at +0.80 eV. It stays above half of that from +0.58 to +1.38 eV. Within 1.5 eV of the Fermi level it is lowest (0.17) at +0.20 eV."]}, "run_times": {"this_property": ["Our DFT code, r²SCAN single point with density of states (2 atoms, 9×9×9 k-mesh, 17×17×17 k-mesh for the density of states): 5 s on 4 vCPUs (AMD EPYC)."]}}